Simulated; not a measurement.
{"formula": "YNi2Al5", "space_group": "I4/mmm", "property": "electric field gradients and quadrupole couplings", "method": {"name": "r²SCAN", "program": "our DFT code", "known_error": "In our tests on 74 crystals, 83 quadrupole couplings of various elements lay typically 10% from the measured ones, and within 25% four times in five, though small ones can be far off."}, "notes": ["The gradients are for atoms at rest. Vzz is the tensor's principal value of largest size. A coupling is the size of eQVzz/h, for the isotope's tabulated quadrupole moment Q (Stone, IAEA, INDC(NDS)-0833, 2021). A site's number counts its element's sites in the structure's order.", "The gradient at Ni is less sure than the known error says. In our repeats of gradients over 0.3 × 10²¹ V/m² that passed our other checks, our DFT code's and VASP's sizes differed by over a quarter at 17 of 48 sites of Ni and 12 of 44 of Ir, against 4% of all others."], "caution": "Some of these results are doubtful; see the notes after them.", "values": {"sites": {"Y": {"Vzz_1e21_V_per_m2": 1.48, "asymmetry": 0.0}, "Ni": {"Vzz_1e21_V_per_m2": -1.96, "asymmetry": 0.0, "isotope": "61Ni", "quadrupole_coupling_size_MHz": 7.66, "highest_NQR_line_MHz": 3.83}, "Al1": {"Vzz_1e21_V_per_m2": 2.48, "asymmetry": 0.0, "Vzz_axis": "along c", "isotope": "27Al", "quadrupole_coupling_size_MHz": 8.79, "highest_NQR_line_MHz": 2.64}, "Al2": {"Vzz_1e21_V_per_m2": 1.81, "asymmetry": 0.4, "Vzz_axis": "at right angles to c", "isotope": "27Al", "quadrupole_coupling_size_MHz": 6.42, "highest_NQR_line_MHz": 1.87}}}, "structure": {"cell": {"a": 4.09, "c": 14.851}, "sites": [["Y", "2a", 0, 0, 0], ["Ni", "4e", 0, 0, 0.2376], ["Al", "2b", 0, 0, 0.5], ["Al", "8g", 0, 0.5, 0.1529]], "relaxed_in": "r²SCAN", "starting_structure": "a calculated one from the Alexandria database"}, "ground_state": {"method": "r²SCAN", "program": "our DFT code", "energy_above_hull_meV_per_atom": 83, "magnetic_order": "none"}, "notes_on_the_results": {"notes": ["By Löwdin's projections, Al1's p orbital along the axis of Vzz holds 0.58 electrons, and the two across it 0.73 each on average; Al2's p orbital along the axis of Vzz holds 0.71 electrons, and the two across it 0.79 each on average. These counts move charge from anions to cations, so they compare only between sites with like neighbours, and to about 0.03 electron. In our tests an imbalance of under 0.2 electron followed the gradient poorly.", "At Y and Ni, a coarser mesh of k-points may change the gradient by up to a quarter, or by 0.04 × 10²¹ V/m² where it is small.", "The remaining notes are on the crystal's structure and ground state.", "Another structure of this formula, one built by analogy with a form of CeNi₂Al₅, in space group Immm, lies 72 meV per atom below the crystal."]}, "run_times": {"this_property": ["Our DFT code, r²SCAN single point with electric field gradients (8 atoms, 3,200 k-points): 10 s on 16 vCPUs (Intel Xeon).", "Our DFT code, r²SCAN single point with electric field gradients (8 atoms, 1,728 k-points): 33 s on 4 vCPUs (Intel Xeon).", "Our DFT code, r²SCAN single point (8 atoms, 800 k-points): 22 s on 4 vCPUs (Intel Xeon).", "Together these used 6.3 vCPU-minutes."]}}